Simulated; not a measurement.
{"formula": "Tl2Pb2NpO6", "space_group": "C2/m", "property": "effective masses", "method": {"name": "r²SCAN without spin–orbit coupling or phonons, as the bare bands' conductivity masses, averaged over each edge's carriers at 300 K", "program": "The DFT code and BoltzTraP2 26.3.1"}, "notes": ["A carrier's mass is the harmonic mean over directions.", "The distance to the next band is the least at one k-point, among the states within 0.1 eV of the edge.", "A density-of-states mass is that of one band with both spins which would hold as many carriers.", "The moments are held in their order, which a real crystal may have lost at 300 K. Another order, even of nearly the same energy, can halve or double a heavy mass.", "Values are capped at 50 mₑ. A heavier mass is only rough, and the interpolation's noise can make it far too light.", "In reality an actinide's 5f bands are much changed by spin–orbit coupling and by correlation, which are left out, so the figures for any edge that is made of them are only a rough guide.", "Coordinates of k are in the reciprocal axes of the conventional cell.", "The remaining notes are on the crystal's structure and ground state.", "A partly filled 5f shell has several states in r²SCAN, and a calculation can end in one that is up to 0.1 eV per atom above the lowest, with another gap and another ranking of the magnetic orders.", "The ground state's moments on neptunium are the spins alone, without the orbital moments that spin–orbit coupling brings. The real moments on neptunium, and their order, may be quite different, or they may vanish.", "r²SCAN puts the filled 5f levels of neptunium too high and the empty ones too low, so the real gap may be much wider than r²SCAN's, as it was by 1.5 to 2 eV in our tests of three dioxides.", "With spin–orbit coupling a gap in r²SCAN is usually too narrow, so it needn't be nearer the real one than the gap without.", "r²SCAN can choose the wrong magnetic order, or give one to a crystal that really has none."], "caution": "Some of these results are doubtful; see the notes after them.", "values": {"electron_mass_mₑ": 1.2, "electron_masses_by_direction_mₑ": {"normal to the ab plane": 0.94, "along a": 1.2, "along b": 1.7}, "electron_density_of_states_mass_mₑ": 0.66, "effective_density_of_conduction_states_at_300_K_per_cm3": 1.3e+19, "conduction_bottom_at": "Γ", "distance_to_the_next_conduction_band_of_its_spin_eV": 0.21, "distance_to_the_conduction_bottom_of_the_other_spin_eV": 0.14, "hole_mass_mₑ": 39, "hole_masses_by_direction_mₑ": {"at 6° from a": 15, "at 6° from the normal to the ab plane": "over 50", "along b": "over 50"}, "hole_density_of_states_mass_mₑ": 14, "effective_density_of_valence_states_at_300_K_per_cm3": 1.3e+21, "valence_top_at": "zone-boundary point k = (0.5, 0.5, −0.5)", "distance_to_the_next_valence_band_of_its_spin_eV": 0.22, "distance_to_the_valence_top_of_the_other_spin_eV": 0.3}, "structure": {"cell": {"a": 6.695, "b": 10.413, "c": 6.594, "beta": 104.44}, "sites": [["Tl", "4g", 0, 0.1773, 0], ["Pb", "4h", 0, 0.3309, 0.5], ["Np", "2c", 0, 0, 0.5], ["O", "4i", 0.1594, 0, 0.2811], ["O", "8j", 0.1864, 0.1521, 0.6592]], "relaxed_in": "r²SCAN", "starting_structure": "a calculated one from the Alexandria database"}, "ground_state": {"method": "r²SCAN", "program": "dft", "energy_above_hull_meV_per_atom": 68, "magnetic_order": "ferromagnetic", "kind_of_order_is_decided_in_this_method": false}, "notes_on_the_results": {"notes": ["Holes, whose edge lies at the zone-boundary point k = (0.5, 0.5, −0.5): 15.4 mₑ at 6° from a, 110 at 6° from the normal to the ab plane and 360 along b, with a harmonic mean of 39.0. Their density-of-states mass, that of one band with both spins which would hold as many carriers as all their valleys do, is 14.2 mₑ. At the edge's own wavevector, the next band of its spin lies 0.72 eV lower. Among the states within 0.1 eV of the edge, that vertical distance falls to about 0.22 eV. The other spin's edge lies about 0.30 eV lower.", "HSE06 puts the valence top at Γ, so the holes' masses may differ from these.", "The remaining notes are on the crystal's structure and ground state.", "The magnetic order is undecided, since the lowest states are too close to rank with confidence.", "The gap depends on the order: in r²SCAN and on the same k-points, another state, with opposed spins and no net moment, has a gap that is 0.09 eV wider."], "on_the_method": {"known_error": "We have no test on magnets or on bands as narrow as its holes', whose masses depend strongly on the functional, and whose real carriers often hop as small polarons."}}, "run_times": {"this_property": ["r²SCAN single point with band energies, 6 runs (11 atoms, 192 k-points, spin-polarised): from 15 s (bands at 72 k-points) to 68 s (bands at 320 k-points) on 16 vCPUs, summing to 4.5 min.", "BoltzTraP2, band interpolation and Boltzmann transport (11 atoms, 11 bands, 592 irreducible k-points): 11 s on 4 vCPUs (AMD EPYC).", "Together these used 73 vCPU-minutes."]}}